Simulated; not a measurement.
{"series": "Core levels after a step on hydroxylated monoclinic HfO₂(001), with 7.6 bridging OH per nm²: first a precursor of Hf binds at O–H and loses NMe₂ as HNMe₂; and in this step H₂O replaces the grafted group's NMe₂ with OH, releasing HNMe₂", "what_changes": "the rest of the precursor", "about": "These values are gathered from the members' own records, and the series may have further members that aren't given here. A pair of members is compared in the methods that have both. The methods disagree on it if two put it in opposite orders, each by more than any stated margin, and it's otherwise too close to tell if one is within that margin. Signs are counted likewise. A percentage is null where the mean size is within the margin. Agreement between methods doesn't show that they're right.", "quantities": [{"quantity": "Hf 4f7/2 binding energy from the clean face's vacuum level, in eV", "methods_and_checks": ["Plane-wave PAW DFT in VASP 6.6.1, as the difference of total energies with and without a core hole, corrected on a surface for the hole's periodic images. Each functional takes the same structure, which r²SCAN+rVV10 in our DFT code relaxed, mostly from a learned potential's proposal. Each element's binding energies are tied to one measured line, so the functionals' agreement on their size shows little, and it's their changes between members that test them. The runs have a frozen core, and on our test molecules r²SCAN's 2p shifts of Al, Si, P and S were on average 6 to 7% larger than all-electron PySCF's, by up to 0.6 eV, and some metals' were off by as large a share or more. A small shift whose initial- and final-state parts nearly cancel can be off by a larger one. A member with unlike atoms of an element gives the sort that its note names. Unless the quantity names an element, that atom can be of another element from one member to the next, as the one that binds comes first. Outside metals each face has its own zero, its vacuum level, so a change of binding energy between faces includes that of their potentials, and spectra wouldn't show it as it stands. Members can differ in their site and coverage, and their own records have the known errors."], "members": [{"member": "Hf(NMe₂)₄", "note": "4f7/2 of Hf in C4H13HfN2O, bonded to 2 N and O, and to 3 O of the surface; its sort is unchecked against measurements", "r²SCAN": 20.78, "HSE06": 20.78, "PBEsol": 20.42}, {"member": "HfCp(NMe₂)₃", "note": "4f7/2 of Hf in C7H12HfNO, bonded to O, N and 5 C, and to 3 O of the surface; its sort is unchecked against measurements", "r²SCAN": 21.56, "HSE06": 21.53, "PBEsol": 21.19}], "agreement": {"margin": 0.1, "all methods": {"on_each_member's_sign": {"agree": 2, "disagree": 0}, "on_each_pair's_order": {"agree": 1, "disagree": 0}}, "HSE06 against r²SCAN": {"on_each_member's_sign": {"agree": 2, "disagree": 0}, "on_each_pair's_order": {"agree": 1, "disagree": 0}, "mean_difference": -0.015, "mean_absolute_difference_as_percent_of_the_mean_size": 0.1, "mean_absolute_difference_in_changes_between_members_as_percent_of_their_mean_size": 3.8}, "PBEsol against r²SCAN": {"on_each_member's_sign": {"agree": 2, "disagree": 0}, "on_each_pair's_order": {"agree": 1, "disagree": 0}, "mean_difference": -0.365, "mean_absolute_difference_as_percent_of_the_mean_size": 1.7, "mean_absolute_difference_in_changes_between_members_as_percent_of_their_mean_size": 1.3}}}, {"quantity": "O 1s binding energy from the clean face's vacuum level, in eV", "methods_and_checks": ["Plane-wave PAW DFT in VASP 6.6.1, as the difference of total energies with and without a core hole, corrected on a surface for the hole's periodic images. Each functional takes the same structure, which r²SCAN+rVV10 in our DFT code relaxed, mostly from a learned potential's proposal. Each element's binding energies are tied to one measured line, so the functionals' agreement on their size shows little, and it's their changes between members that test them. The runs have a frozen core, and on our test molecules r²SCAN's 2p shifts of Al, Si, P and S were on average 6 to 7% larger than all-electron PySCF's, by up to 0.6 eV, and some metals' were off by as large a share or more. A small shift whose initial- and final-state parts nearly cancel can be off by a larger one. A member with unlike atoms of an element gives the sort that its note names. Unless the quantity names an element, that atom can be of another element from one member to the next, as the one that binds comes first. Outside metals each face has its own zero, its vacuum level, so a change of binding energy between faces includes that of their potentials, and spectra wouldn't show it as it stands. Members can differ in their site and coverage, and their own records have the known errors."], "members": [{"member": "Hf(NMe₂)₄", "note": "1s of O in C4H13HfN2O, bonded to H and Hf, and to Hf of the surface; its sort is unchecked against measurements", "r²SCAN": 536.93, "HSE06": 536.94, "PBEsol": 536.92}, {"member": "HfCp(NMe₂)₃", "note": "1s of O in C7H12HfNO, bonded to H and Hf, and to Hf of the surface; its sort is unchecked against measurements", "r²SCAN": 536.83, "HSE06": 536.83, "PBEsol": 536.82}], "agreement": {"margin": 0.1, "all methods": {"on_each_member's_sign": {"agree": 2, "disagree": 0}, "on_each_pair's_order": {"agree": 0, "disagree": 0, "too_close_to_tell": 1}}, "HSE06 against r²SCAN": {"on_each_member's_sign": {"agree": 2, "disagree": 0}, "on_each_pair's_order": {"agree": 0, "disagree": 0, "too_close_to_tell": 1}, "mean_difference": 0.005, "mean_absolute_difference_as_percent_of_the_mean_size": 0.0, "mean_absolute_difference_in_changes_between_members_as_percent_of_their_mean_size": null}, "PBEsol against r²SCAN": {"on_each_member's_sign": {"agree": 2, "disagree": 0}, "on_each_pair's_order": {"agree": 0, "disagree": 0, "too_close_to_tell": 1}, "mean_difference": -0.01, "mean_absolute_difference_as_percent_of_the_mean_size": 0.0, "mean_absolute_difference_in_changes_between_members_as_percent_of_their_mean_size": null}}}, {"quantity": "N 1s binding energy from the clean face's vacuum level, in eV", "methods_and_checks": ["Plane-wave PAW DFT in VASP 6.6.1, as the difference of total energies with and without a core hole, corrected on a surface for the hole's periodic images. Each functional takes the same structure, which r²SCAN+rVV10 in our DFT code relaxed, mostly from a learned potential's proposal. Each element's binding energies are tied to one measured line, so the functionals' agreement on their size shows little, and it's their changes between members that test them. The runs have a frozen core, and on our test molecules r²SCAN's 2p shifts of Al, Si, P and S were on average 6 to 7% larger than all-electron PySCF's, by up to 0.6 eV, and some metals' were off by as large a share or more. A small shift whose initial- and final-state parts nearly cancel can be off by a larger one. A member with unlike atoms of an element gives the sort that its note names. Unless the quantity names an element, that atom can be of another element from one member to the next, as the one that binds comes first. Outside metals each face has its own zero, its vacuum level, so a change of binding energy between faces includes that of their potentials, and spectra wouldn't show it as it stands. Members can differ in their site and coverage, and their own records have the known errors."], "members": [{"member": "Hf(NMe₂)₄", "note": "1s of N in C4H13HfN2O, bonded to 2 C and Hf; its sort is unchecked against measurements", "r²SCAN": 402.46, "HSE06": 402.5, "PBEsol": 402.61}, {"member": "HfCp(NMe₂)₃", "note": "1s of N in C7H12HfNO, bonded to 2 C and Hf, and to Hf of the surface; its sort is unchecked against measurements", "r²SCAN": 402.84, "HSE06": 402.96, "PBEsol": 403.0}], "agreement": {"margin": 0.1, "all methods": {"on_each_member's_sign": {"agree": 2, "disagree": 0}, "on_each_pair's_order": {"agree": 1, "disagree": 0}}, "HSE06 against r²SCAN": {"on_each_member's_sign": {"agree": 2, "disagree": 0}, "on_each_pair's_order": {"agree": 1, "disagree": 0}, "mean_difference": 0.08, "mean_absolute_difference_as_percent_of_the_mean_size": 0.0, "mean_absolute_difference_in_changes_between_members_as_percent_of_their_mean_size": 21.1}, "PBEsol against r²SCAN": {"on_each_member's_sign": {"agree": 2, "disagree": 0}, "on_each_pair's_order": {"agree": 1, "disagree": 0}, "mean_difference": 0.155, "mean_absolute_difference_as_percent_of_the_mean_size": 0.0, "mean_absolute_difference_in_changes_between_members_as_percent_of_their_mean_size": 2.6}}}, {"quantity": "C 1s binding energy from the clean face's vacuum level, in eV", "methods_and_checks": ["Plane-wave PAW DFT in VASP 6.6.1, as the difference of total energies with and without a core hole, corrected on a surface for the hole's periodic images. Each functional takes the same structure, which r²SCAN+rVV10 in our DFT code relaxed, mostly from a learned potential's proposal. Each element's binding energies are tied to one measured line, so the functionals' agreement on their size shows little, and it's their changes between members that test them. The runs have a frozen core, and on our test molecules r²SCAN's 2p shifts of Al, Si, P and S were on average 6 to 7% larger than all-electron PySCF's, by up to 0.6 eV, and some metals' were off by as large a share or more. A small shift whose initial- and final-state parts nearly cancel can be off by a larger one. A member with unlike atoms of an element gives the sort that its note names. Unless the quantity names an element, that atom can be of another element from one member to the next, as the one that binds comes first. Outside metals each face has its own zero, its vacuum level, so a change of binding energy between faces includes that of their potentials, and spectra wouldn't show it as it stands. Members can differ in their site and coverage, and their own records have the known errors."], "members": [{"member": "Hf(NMe₂)₄", "note": "1s of C in C4H13HfN2O, bonded to 3 H and N; its sort is unchecked against measurements", "r²SCAN": 290.55, "HSE06": 290.57, "PBEsol": 290.51}, {"member": "HfCp(NMe₂)₃", "note": "1s of C in C7H12HfNO, bonded to 3 H and N; its sort is unchecked against measurements", "r²SCAN": 290.37, "HSE06": 290.44, "PBEsol": 290.32}], "agreement": {"margin": 0.1, "all methods": {"on_each_member's_sign": {"agree": 2, "disagree": 0}, "on_each_pair's_order": {"agree": 1, "disagree": 0}}, "HSE06 against r²SCAN": {"on_each_member's_sign": {"agree": 2, "disagree": 0}, "on_each_pair's_order": {"agree": 1, "disagree": 0}, "mean_difference": 0.045, "mean_absolute_difference_as_percent_of_the_mean_size": 0.0, "mean_absolute_difference_in_changes_between_members_as_percent_of_their_mean_size": 27.8}, "PBEsol against r²SCAN": {"on_each_member's_sign": {"agree": 2, "disagree": 0}, "on_each_pair's_order": {"agree": 1, "disagree": 0}, "mean_difference": -0.045, "mean_absolute_difference_as_percent_of_the_mean_size": 0.0, "mean_absolute_difference_in_changes_between_members_as_percent_of_their_mean_size": 5.6}}}, {"quantity": "shift from the substrate's own line, of a surface atom that the species has changed, in eV", "methods_and_checks": ["Plane-wave PAW DFT in VASP 6.6.1, as the difference of total energies with and without a core hole, corrected on a surface for the hole's periodic images. Each functional takes the same structure, which r²SCAN+rVV10 in our DFT code relaxed, mostly from a learned potential's proposal. Each element's binding energies are tied to one measured line, so the functionals' agreement on their size shows little, and it's their changes between members that test them. The runs have a frozen core, and on our test molecules r²SCAN's 2p shifts of Al, Si, P and S were on average 6 to 7% larger than all-electron PySCF's, by up to 0.6 eV, and some metals' were off by as large a share or more. A small shift whose initial- and final-state parts nearly cancel can be off by a larger one. A member with unlike atoms of an element gives the sort that its note names. Unless the quantity names an element, that atom can be of another element from one member to the next, as the one that binds comes first. Outside metals each face has its own zero, its vacuum level, so a change of binding energy between faces includes that of their potentials, and spectra wouldn't show it as it stands. Members can differ in their site and coverage, and their own records have the known errors."], "members": [{"member": "Hf(NMe₂)₄", "note": "1s of surface O bonded to 2 Hf, and to Hf of the species; its sort is unchecked against measurements", "r²SCAN": -0.45, "HSE06": -0.46, "PBEsol": -0.45}, {"member": "HfCp(NMe₂)₃", "note": "1s of surface O bonded to 2 Hf, and to Hf of the species; its sort is unchecked against measurements", "r²SCAN": -0.28, "HSE06": -0.3, "PBEsol": -0.27}], "agreement": {"margin": 0.1, "all methods": {"on_each_member's_sign": {"agree": 2, "disagree": 0}, "on_each_pair's_order": {"agree": 1, "disagree": 0}}, "HSE06 against r²SCAN": {"on_each_member's_sign": {"agree": 2, "disagree": 0}, "on_each_pair's_order": {"agree": 1, "disagree": 0}, "mean_difference": -0.015, "mean_absolute_difference_as_percent_of_the_mean_size": 4.1, "mean_absolute_difference_in_changes_between_members_as_percent_of_their_mean_size": 5.9}, "PBEsol against r²SCAN": {"on_each_member's_sign": {"agree": 2, "disagree": 0}, "on_each_pair's_order": {"agree": 1, "disagree": 0}, "mean_difference": 0.005, "mean_absolute_difference_as_percent_of_the_mean_size": 1.4, "mean_absolute_difference_in_changes_between_members_as_percent_of_their_mean_size": 5.9}}}]}